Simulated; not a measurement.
{"formula": "K2NaGaAs2", "space_group": "Ibam", "property": "spin–orbit splittings at the band edges", "method": {"name": "r²SCAN with spin–orbit coupling", "program": "dft", "known_error": "In our tests on 11 semiconductors with no atom heavier than tellurium, r²SCAN's split-off energies were typically 5% under the measured ones (in Carrier and Wei, arXiv:cond-mat/0403409), while its gaps are usually too narrow, and its spin splittings have had only one test against measurement (Sakano et al., arXiv:1205.3005)."}, "notes": ["The bands, and so the gap, were made self-consistent with spin–orbit coupling, with no atom moved.", "The crystal has an inversion, which with time reversal keeps every level twofold, so no band's spins are split.", "The remaining notes are on the crystal's structure and ground state.", "The gap in r²SCAN+rVV10 is typically 20 to 30% too narrow, by our tests."], "caution": "Some of these results are doubtful; see the notes after them.", "structure": {"cell": {"a": 6.671, "b": 14.743, "c": 6.535}, "sites": [["K", "8j", 0.2401, 0.1727, 0], ["Na", "4a", 0, 0, 0.25], ["Ga", "4b", 0.5, 0, 0.25], ["As", "8j", 0.2032, 0.4046, 0]], "relaxed_in": "r²SCAN+rVV10", "starting_structure": "a measured one from the Crystallography Open Database"}, "values": {"r²SCAN_gap_without_the_coupling_eV": 1.5, "r²SCAN_gap_with_the_coupling_eV": 1.46, "valence_top_at": "Γ", "conduction_bottom_at": "Γ", "valence_spin_splitting_meV": 0, "valence_spin_splitting_coefficient_α_eV_Å": 0, "conduction_spin_splitting_meV": 0, "conduction_spin_splitting_coefficient_α_eV_Å": 0}, "ground_state": {"method": "r²SCAN+rVV10", "program": "dft", "energy_above_hull_meV_per_atom": 0, "magnetic_order": "none"}, "notes_on_the_results": {"notes": ["Without the coupling, the valence edge at Γ has three levels within 286 meV. With it, the second pair of levels there lies 170 meV lower than the first, and the third 403 meV lower. The closest fit to one threefold level has a split-off energy of 246 meV. That doesn't count as a value, since without the coupling another level lies only 104 meV beyond them, and may be among those pairs.", "Without the coupling, the conduction edge isn't a threefold level that lies clear of the other bands, so it gets no split-off energy."]}, "run_times": {"this_property": ["r²SCAN single point, 2 runs (12 atoms): 12 s (32 k-points) and 17 s (128 k-points) on 4 vCPUs (AMD EPYC).", "r²SCAN single point with band energies (12 atoms, 32 k-points, bands at 60 k-points): 8 s on 16 vCPUs (AMD EPYC).", "r²SCAN single point with band energies (12 atoms, 32 k-points, bands at 19 k-points): 10 s on 4 vCPUs (AMD EPYC).", "r²SCAN+SOC single point with band energies (12 atoms, 32 k-points, with a search for the band edges over many further k-points): 21 s on 16 vCPUs (AMD EPYC).", "Together these used 10 vCPU-minutes."]}}